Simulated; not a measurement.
{"formula": "Rb2CaNpO6", "space_group": "Fm-3m", "property": "Bader charges", "method": {"name": "r²SCAN, with Bader's analysis of the density", "program": "our DFT code", "known_error": "In our tests on over 100 crystals, our DFT code's and VASP's mean charges of an element differed by 0.01 e in the median, and by about 0.3 e at most, in perchlorates, where our DFT code's match a calculation with all the electrons."}, "notes": ["A Bader charge is not an oxidation state: in a salt it's usually smaller, and in an alloy it also counts how the atoms share the space.", "Our own script averages the atoms' charges, and gives any maximum of the density on a bond between two like atoms of a non-metal or metalloid to those atoms.", "Electrons between the atoms, as in an electride, count as an atom's unless the density has a maximum there.", "The values leave out spin–orbit coupling.", "The remaining notes are on the crystal's structure and ground state.", "Without a U, r²SCAN can turn an insulating oxide or halide with moments into a metal.", "r²SCAN can give a metal moments that are too large, or that the real one lacks, and can choose the wrong order."], "caution": "The crystal's structure or ground state is in some doubt; see the notes after the results.", "structure": {"cell": {"a": 8.666}, "sites": [["Rb", "8c", 0.25, 0.25, 0.25], ["Ca", "4a", 0, 0, 0], ["Np", "4b", 0.5, 0.5, 0.5], ["O", "24e", 0.2703, 0, 0]], "relaxed_in": "r²SCAN", "starting_structure": "a calculated one from the Alexandria database"}, "values": {"mean_charges_e": {"Rb": 0.86, "Ca": 1.62, "Np": 2.91, "O": -1.04}, "mean_basin_volumes_Å3": {"Rb": 23.0, "Ca": 11.9, "Np": 12.8, "O": 15.3}}, "ground_state": {"method": "r²SCAN", "program": "our DFT code", "energy_above_hull_meV_per_atom": 90, "magnetic_order": "ferromagnetic", "kind_of_order_is_decided_in_this_method": false}, "notes_on_the_results": {"notes": ["The remaining notes are on the crystal's structure and ground state.", "The magnetic order is undecided, since a rougher run with opposed spins, which are slight within the atomic spheres, ended near or below parallel spins and wasn't followed up.", "Spin–orbit coupling takes the ground state's largest spin moment from 0.16 to 0.10 μB."]}, "run_times": {"this_property": ["Our DFT code, r²SCAN single point with Bader charges (10 atoms, 8×8×8 k-mesh, spin-polarised): 47 s on 4 vCPUs (Intel Xeon)."]}}